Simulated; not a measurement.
{"formula": "Sc6PtP2S3", "space_group": "C2/m", "property": "optical response and colour of a metal", "method": {"name": "r²SCAN", "program": "dft", "known_error": "In our tests on 21 metals, its reflectance near 633 nm missed the measured one by 4 percentage points in the median, but by 19 to 28 in copper, TiN and AuAl₂, and in an earlier test by 38 in VN."}, "notes": ["The spectrum is that of independent particles, without local fields or spin–orbit coupling. The free electrons' damping isn't calculated, but taken as 0.1 eV. The transitions between bands are smeared by 0.1 eV, and their lifetimes, which would smooth peaks and dips, are left out.", "A reflectance is a flat surface's at normal incidence, and the colour is that of its mirror reflection in daylight. They and ε are means over polarisations. The film is free-standing and has that mean ε, and the sunlight is AM1.5G. The sphere is far smaller than the wavelength, and a value for a range is a mean over photon energy. The dip is the lowest clear local minimum from 390 to 750 nm, and its place is only rough.", "The lowest plasmon is taken as the first energy at which ε₁ rises through zero with an ε₂ under 2, or under 5 if that zero is sharp. The strongest peak of energy loss can lie far higher. Over 8 eV ε₁ often grazes zero, so the plasmon can be many eV wide, and another zero could have counted. Its energy hasn't been tested against measurement."], "structure": {"cell": {"a": 16.406, "b": 3.714, "c": 7.54, "beta": 103.86}, "sites": [["Sc", "4i", 0.1688, 0, 0.0894], ["Sc", "4i", 0.1703, 0, 0.5777], ["Sc", "4i", 0.4991, 0, 0.748], ["Pt", "2a", 0, 0, 0], ["P", "4i", 0.3339, 0, 0.6671], ["S", "2c", 0, 0, 0.5], ["S", "4i", 0.3318, 0, 0.1683]], "relaxed_in": "r²SCAN", "starting_structure": "a calculated one from the Alexandria database"}, "values": {"unscreened_plasma_energy_of_free_electrons_eV": 2.84, "least_unscreened_plasma_energy_over_polarisations_eV": 2.07, "polarisation_of_plasmon_and_onset": "in the direction in which the crystal conducts best", "lowest_plasmon_eV": 17.63, "interband_onset_eV": null, "reflectance_percent": {"450 nm": 34, "550 nm": 27, "633 nm": 32, "650 nm": 33}, "permittivity_at_633_nm": {"ε1": 1.4, "ε2": 6.7}, "dip_in_reflectance": {"wavelength_nm": 540, "reflectance_percent": 27}, "interband_ε2": {"0.5 eV": 53, "0.75 eV": 37, "1 eV": 19, "1.25 eV": 14, "1.5 eV": 9.3, "2 eV": 6.3, "3 eV": 7.6, "5 eV": 8.8}, "colour_CIELAB": {"L*": 60, "a*": 6, "b*": -7, "C*": 9}, "sunlight_absorbed_by_an_opaque_piece_percent": 55, "daylight_through_a_10_nm_film_percent": 54, "width_of_hyperbolic_range_eV": 0.0, "absorption_of_a_small_sphere_in_water_um2_per_um3": {"400 to 700 nm": 18, "700 to 1350 nm": 12}, "mean_interband_ε2_from_800_to_2500_nm": 24}, "ground_state": {"method": "r²SCAN", "program": "dft", "energy_above_hull_meV_per_atom": 70, "magnetic_order": "none"}, "notes_on_the_results": {"notes": ["The free electrons' plasma energy is 2.84 eV (3.3 along b, 3.0 along c and 2.1 perpendicular to the bc plane). The plasmon is given for light polarised in the direction in which the crystal conducts best. That polarisation's ε₁ first rises through zero at 1.67 eV, but with an ε₂ of 6.9 that is too damped to count as a plasmon. The lowest zero that is sharp, or has little loss, is the plasmon at 17.63 eV.", "Up to 8 eV, the mean ε₂ of the transitions between bands has local peaks of 8.7 at 2.8 eV and 9.0 at 4.8 eV. For light polarised in the direction in which the crystal conducts best, the ε₂ of the transitions between bands is already over 1 at 0.3 eV, the lowest energy that is looked at, so no onset is given. A clear window, in which it stays under 1 just above the plasmon, is looked for only where the plasmon lies under 5 eV.", "At 633 nm, depending on the polarisation, the reflectance runs from 28 to 38%, a contrast of 9 points by the unrounded values.", "Between 0.5 and 5 eV, a small sphere of it in water absorbs with its most prominent peak at 1.90 eV, where its cross-section for each volume is 20 μm² per μm³ and ε is 1.1 + 6.2i for the polarisation that absorbs most. By 5 eV that cross-section has risen further, to 44. The sphere's plasmon needs ε₁ near −3.5 and a small ε₂.", "From 5.89 eV to 6.36 eV, ε₁ is negative for one polarisation and positive for another, and that is the widest of several such stretches. But to count as hyperbolic it has to be larger in size than ε₂ in both, and no such range is 0.05 eV wide. Within that stretch it comes nearest at 6.09 eV, where ε is −0.70 + 7.7i along b and 0.65 + 7.2i at 38° from c."]}, "run_times": {"this_property": ["r²SCAN single point with independent-particle optics (12 atoms, 288 k-points, 158 bands, k·p interpolation between the k-points): 60 s on 16 vCPUs (AMD EPYC)."]}}